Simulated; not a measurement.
{"formula": "AgCuAl2Se4", "space_group": "I-42m", "property": "point defect", "of": {"defect": "Gd on Ag's site"}, "method": {"name": "DD-RSH-CAM supercell at one k-point, with the atoms held where r²SCAN left them after a search in PBEsol, and corrected for its size, with the 4f electrons of Gd held in the core, as many as Gd³⁺ has", "program": "VASP 6.6.1, with our DFT code for the band gap and the permittivities, and pydefect 0.10.1 for the correction", "known_error": "This sort of defect wasn't checked systematically, but donors' levels deeper than 0.1 eV were 0.4 eV from measured ones on average, and anion vacancies' 0.2 eV; any level at which the 4f shell of Gd gains or loses an electron is missing, and so is any charge that needs one."}, "notes": ["Charges from +2 to −2 were calculated, in a supercell of 48 atoms whose images lie 10.6 Å apart. There, at one mean-value k-point, away from Γ, VASP relaxed 20 defect structures with PBEsol, and then, with r²SCAN, the best at each charge that the defect held. A relaxation stops, often at its first step in the second functional, once it is predicted to gain under 4 meV more in the first or 8 meV in the second, and that gain is counted. One that runs out of steps may have up to 50 meV left. The size correction (after Kumagai and Oba) uses a static permittivity of 8.3 to 8.9 by axis.", "The 4f electrons of Gd are held in the core, so any band edge, level or trapping that they would bring is left out.", "Only the nearest neighbours are listed, so longer bonds may be left out.", "The remaining notes are on the crystal's structure and ground state.", "r²SCAN puts Cu's and Ag's filled d levels too high, so such a compound's gap is typically 0.6 to 1.1 eV too narrow, and can close."], "structure": {"cell": {"a": 5.595, "c": 11.775}, "sites": [["Ag", "2a", 0, 0, 0], ["Cu", "2b", 0, 0, 0.5], ["Al", "4d", 0, 0.5, 0.25], ["Se", "8i", 0.2346, 0.2346, 0.368]], "relaxed_in": "r²SCAN", "starting_structure": "a calculated one from the Alexandria database"}, "values": {"host_band_gap_eV": 2.35, "stable_charges": [2, 0], "transition_levels": [{"charges": "+2/0", "above_valence_band_eV": 1.85, "below_conduction_band_eV": 0.51}]}, "ground_state": {"method": "r²SCAN", "program": "our DFT code", "energy_above_hull_meV_per_atom": 34, "magnetic_order": "none"}, "notes_on_the_results": {"notes": ["VASP then ran DD-RSH-CAM on five of the defect's structures and on the perfect cell, with the atoms held. Those are the states that were stable in r²SCAN or might become so, and the hybrid hasn't tested any other charge. The valence-band top is the perfect cell's highest level, moved by r²SCAN's step from its k-point to the true top, and the gap of 2.4 eV is DD-RSH-CAM's by our DFT code. DD-RSH-CAM's share of exact exchange falls from 100% at short range to 15% at long range, which is the inverse of the crystal's electronic permittivity, and is half way between at 0.4 Å. In our tests DD-RSH-CAM gives Cu₂O its measured gap, but makes those of CuCl, CuBr and CuI 0.5 to 0.8 eV too wide.", "As the Fermi level rises through the gap, the defect's charge goes from +2 to 0. (+2/0) lies 1.85 eV above the valence-band top and 0.51 eV below the conduction-band bottom. It takes more than one electron at once (negative U), and there the charge +1 lies 0.18 eV higher. No negative state was found to be stable in the gap (though the crossing (0/−1) lies only 0.19 eV inside the conduction band).", "Counting from the valence-band top, the study from r²SCAN's energies, in HSE06's gap of 1.7 eV, has (+2/0) at 1.25 eV. That puts (+2/0) 0.50 eV below HSE06's conduction-band bottom.", "At a charge of +2, it has 4 Se at 2.74 Å, where Ag had 4 Se at 2.61 Å. At a charge of 0, it has 4 Se at 2.73 to 2.86 Å and 1 Cu at 2.78 Å, where Ag had 4 Se at 2.61 Å, and lies 0.3 Å off the site, and one Cu atom has moved 1.6 Å towards the defect's site."]}, "run_times": {"this_property": ["Our DFT code, r²SCAN DFPT permittivity and Born charges with their ground state (8 atoms, 147 k-points, 8×8×8 k-mesh for the density and further k-points of its own for the field's response): 34 s on 16 vCPUs (AMD EPYC).", "Our DFT code, RPA@r²SCAN dielectric matrix at one q-point with its ground state (8 atoms, 4 k-points, 769 empty bands, 150 eV screening cutoff): 13 s on 16 vCPUs (Intel Xeon).", "Our DFT code, DD-RSH-CAM single point (8 atoms, 75 k-points): 36 s on 16 vCPUs (Intel Xeon).", "Our DFT code, r²SCAN single point (8 atoms, 75 k-points): 11 s on 4 vCPUs (Intel Xeon Platinum 8488C).", "Our DFT code, HSE06 single point (8 atoms, 75 k-points): 35 s on 16 vCPUs (Intel Xeon).", "Our DFT code, r²SCAN single point with band energies (8 atoms, 147 k-points, bands at 4 k-points): 12 s on 4 vCPUs (Intel Xeon).", "Our DFT code, r²SCAN DFPT Γ-point phonons, permittivity and Born charges with their ground state (8 atoms, 147 k-points, 8×8×8 k-mesh for the density and further k-points of its own for the field's response): 3.2 min on 4 vCPUs (Intel Xeon 6975P-C).", "pydefect, finite-size charge corrections, 25 runs: 2 to 3 s each on 4 vCPUs (Intel Xeon), summing to 60 s.", "Its runs, timed or not, include those on the perfect crystal, and the semilocal search for the defect's structures."]}}